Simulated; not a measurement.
{"what": "The least recoil energy that knocks F off a surface, as in sputtering and in the ion step of plasma atomic layer etching", "surface": "bare Al(110), then modified (added F: 6 in the cell, or 6.7 per nm²)", "kick": "It's given to the F atom, along the outward normal.", "series": "Other records change the material, its ending, the modifier, its coverage, the kicked atoms or the angle.", "method": "Born–Oppenheimer molecular dynamics in plane-wave PAW DFT, with r²SCAN in VASP, a cutoff of 400 eV and no dipole correction. It has a shifted 2×2 mesh, Gaussian smearing of 0.2 eV, whose free energy it follows, and the PAW files Al and F.", "search": "The kicked atoms are given one common velocity, and the rest start still, at 0 K. Velocity Verlet moves them on VASP's forces, with no thermostat and a time step that keeps each move under about 0.1 Å. As bonds stretch, the electrons are solved again from spin-polarised starts, and a lower state is taken. A trial near the threshold then goes back to about where that state became the lower. The energy that it still gains is added to the outward motion of the kicked atoms and their ligands. A trial ends once the leading atom has turned back, or has come clear, with whatever it carries, by 2.5 Å more than the covalent radii's sum and at least 4 Å, or by 0.8 Å less once it's over the whole slab and pulled by under 0.2 eV/Å. One that does neither in 1.6 ps or 700 steps, or that nears the slab's next image, counts as not leaving. One that is clear counts as leaving if it has energy to spare. That is its kinetic energy along the normal, less the binding that remains and the numerical drift of the total energy, of which a hot molecule, or one with atoms that weren't kicked, is charged only its rise's share. The binding comes from the slab and the fragment calculated apart, each neutral and as it stands. Kicks are tried until one that takes it off and one that doesn't lie within 6%. That assumes that a stronger kick never does less, which can fail where the atom runs into others or can take them with it. Where that seemed likely, a weaker kick was tried too.", "limits": "This is one site and one direction, and counts only the first flight. What leaves is taken to be neutral, and the electrons stay in their lowest state that was found. Their total spin is free to change, which a real flight may be too quick for, and would then cost more. There are no vibrations, which would spread the threshold, and no spin–orbit coupling, which would lower it for a heavy open-shell atom. It isn't the ion energy at which sputtering begins, since an ion passes on only part of its energy, and that has to be turned outwards.", "check_against_measurements": "Three thresholds in r²SCAN were checked against electron-beam damage. A threshold's largest part is the energy to free an atom, which was checked by 24 elements' cohesive energies, without zero-point or spin–orbit terms. In r²SCAN those are a mean of 0.36 eV (6%) off, and the differences between elements 0.51 eV (25%), of which 94% have the right sign. The three thresholds meet the marks that were set beforehand, but those differences miss theirs, of 20%, so a comparison between elemental solids is rough. Its bonds to other elements weren't checked.", "slab": "Al₆₄F₆, over 90 Å². The slab was cut from the bulk crystal, with 8 atomic layers. The lowest 3 are held at the bulk's places. The modified layer is the lowest, in r²SCAN+rVV10 in our DFT code, of those that learned potentials proposed after 6,696 trial structures. A plasma leaves a layer that is less ordered, and often thicker. Its lattice is r²SCAN+rVV10's, from our DFT code. Its free atoms were relaxed in r²SCAN in VASP, to a largest force of 0.04 eV/Å.", "threshold_in_r²SCAN": {"eV": 8.1, "between_eV": [7.747, 8.173], "found": "where the spare energy vanishes, by interpolation", "the_F_leaves_just_above_it_as": "F", "ratio_to_the_frozen_removal_energy": 1.12}, "the_kicked_atoms": {"about": "In r²SCAN, before the kick. Bonds are judged by distance, up to 1.25 times the covalent radii's sum, but none is counted between a compound's cations, and only one for an H on a non-metal. Bader's charges scatter by about 0.1 e between like atoms.", "kicked_mass_Da": 19.0, "depth_of_the_F_under_the_highest_atom_Å": 0.0, "bonds_to_the_rest_Å": {"F–Al": [1.64]}, "Bader_charges_e": {"the_kicked_F": -0.84, "mean_of_the_atoms_that_hold_it": {"Al": 2.53}}}, "frozen_removal_energy": {"about": "The energy to take the kicked atoms far away with every atom frozen, theirs and the slab's, as single points on the r²SCAN structure. The slab and the free atoms are each neutral, and each the lowest that a few starting spins led to. The other methods start from r²SCAN's electronic states, and only rVV10 has long-range dispersion. Nothing relaxes, so it's more than a desorption energy.", "eV": {"r²SCAN": 7.23, "r²SCAN+rVV10": 7.25, "PBEsol": 7.41, "RPBE": 6.9}, "the_methods": "agree that it costs energy", "spread_eV": 0.51, "spread_%_of_r²SCAN's": 7.1, "moments_in_r²SCAN_μB": {"free F": 1, "the slab that is left": 0.92}, "note": "The slab that is left has 0.9 μB in PBEsol and 0.9 μB in RPBE."}, "trials_in_r²SCAN": [{"kick_eV": 7.747, "outcome": "F comes clear, but would fall back", "after_fs": 64, "steps_calculated": 35, "highest_rise_Å": 2.91, "kinetic_energy_along_the_normal_eV": 0.67, "binding_that_remains_eV": 0.98, "spare_eV": -0.39, "gained_by_changes_of_spin_state_eV": 0.01, "drift_of_the_total_energy_%_of_the_kick": 1.0}, {"kick_eV": 8.173, "outcome": "F leaves", "after_fs": 65, "steps_calculated": 36, "highest_rise_Å": 3.19, "kinetic_energy_along_the_normal_eV": 1.05, "binding_that_remains_eV": 0.96, "spare_eV": 0.08, "gained_by_changes_of_spin_state_eV": 0.03, "drift_of_the_total_energy_%_of_the_kick": 0.2}, {"kick_eV": 10.42, "outcome": "F leaves", "after_fs": 38, "steps_calculated": 34, "highest_rise_Å": 2.86, "kinetic_energy_along_the_normal_eV": 3.68, "binding_that_remains_eV": 0.91, "spare_eV": 2.73, "gained_by_changes_of_spin_state_eV": 0.01, "drift_of_the_total_energy_%_of_the_kick": 0.5}], "the_slowest_flight_that_left": {"about": "In r²SCAN, after the kick of 8.173 eV. The rise, the kinetic energy and the pull are along the normal, for the centre of mass of the kicked atoms with any ligands that hung on them, less any that have broken away. Their moment is that within the PAW spheres, which hold only part of it.", "columns": ["fs", "rise_Å", "kinetic_energy_eV", "the_cell's_potential_energy_eV", "pull_back_eV_per_Å", "moment_μB"], "rows": [[6.17, 0.53, 6.31, 1.82, 4.53, 0.0], [13.52, 1.07, 4.14, 3.78, 3.62, 0.0], [21.04, 1.51, 2.77, 5.01, 2.66, 0.0], [32.37, 2.04, 1.73, 6.08, 1.32, 0.4], [46.26, 2.57, 1.26, 6.6, 0.46, 0.47], [59.25, 3.01, 1.09, 6.56, 0.27, 0.49]], "hardest_pull_eV_per_Å": 4.57, "at_a_rise_of_Å": 0.45, "as_F_comes_clear": {"angle_from_the_normal_deg": 0, "kinetic_energy_of_its_sideways_motion_eV": 0.0, "kinetic_energy_of_the_slab_eV": 0.51, "largest_move_of_an_atom_of_the_slab_Å": 0.47}}, "least_energy_of_a_particle_that_could_give_the_kick": {"about": "By the kinematics of one elastic head-on collision, from the r²SCAN threshold. They hold only for one direct hit from behind the atom, as by an electron that has crossed a thin foil, and aren't thresholds for a plasma's ions.", "an_ion_eV": {"He": 14.1, "Ne": 8.11, "Ar": 9.27, "Kr": 13.4, "Xe": 18.3}, "an_electron_keV": 65.9}, "tests_of_the_method": {"The frozen removal energy in r²SCAN on a shifted 3×4 mesh": {"eV": 7.22, "difference_eV": -0.01, "difference_%": -0.1}, "The frozen removal energy in r²SCAN with harder or semicore PAW files at 600 eV": {"eV": 7.22, "difference_eV": -0.01, "difference_%": -0.2}}, "structure": {"about": "In Å, with atoms counted from 0.", "cell": [[11.281, 0.0, 0.0], [0.0, 7.977, 0.0], [0.0, 0.0, 27.7]], "symbols": ["Al", "Al", "Al", "Al", "Al", "Al", "Al", "Al", "Al", "Al", "Al", "Al", "Al", "Al", "Al", "Al", "Al", "Al", "Al", "Al", "Al", "Al", "Al", "Al", "Al", "Al", "Al", "Al", "Al", "Al", "Al", "Al", "Al", "Al", "Al", "Al", "Al", "Al", "Al", "Al", "Al", "Al", "Al", "Al", "Al", "Al", "Al", "Al", "Al", "Al", "Al", "Al", "Al", "Al", "Al", "Al", "Al", "Al", "Al", "Al", "Al", "Al", "Al", "Al", "F", "F", "F", "F", "F", "F"], "positions": [[1.41, 1.994, 2.0], [1.41, 5.983, 2.0], [4.23, 1.994, 2.0], [4.23, 5.983, 2.0], [7.051, 1.994, 2.0], [7.051, 5.983, 2.0], [9.871, 1.994, 2.0], [9.871, 5.983, 2.0], [2.82, 3.988, 3.41], [2.82, 0.0, 3.41], [5.64, 3.988, 3.41], [5.64, 0.0, 3.41], [8.461, 3.988, 3.41], [8.461, 0.0, 3.41], [0.0, 3.988, 3.41], [0.0, 0.0, 3.41], [4.23, 5.983, 4.82], [4.23, 1.994, 4.82], [7.051, 5.983, 4.82], [7.051, 1.994, 4.82], [9.871, 5.983, 4.82], [9.871, 1.994, 4.82], [1.41, 5.983, 4.82], [1.41, 1.994, 4.82], [5.649, 0.012, 6.258], [5.642, 3.989, 6.262], [8.465, 0.006, 6.285], [8.456, 3.992, 6.226], [-0.004, 0.005, 6.231], [-0.008, 3.996, 6.249], [2.824, 0.005, 6.233], [2.819, 3.99, 6.247], [7.052, 2.009, 7.743], [7.043, 6.011, 7.722], [9.866, 1.996, 7.727], [9.864, 5.998, 7.716], [1.412, 1.99, 7.722], [1.418, 5.996, 7.706], [4.238, 1.991, 7.743], [4.237, 5.988, 7.721], [8.458, 3.987, 9.096], [8.449, 0.041, 9.191], [-0.034, 3.986, 9.125], [0.017, 0.024, 9.102], [2.808, 3.953, 9.133], [2.828, 0.028, 9.129], [5.665, 3.953, 9.159], [5.661, 0.063, 9.194], [9.839, 6.056, 10.578], [9.88, 1.965, 10.604], [1.367, 5.985, 10.515], [1.434, 1.974, 10.661], [4.185, 5.944, 10.542], [4.205, 1.992, 10.834], [7.062, 5.996, 10.511], [7.095, 1.951, 10.81], [-0.005, -0.016, 11.856], [-0.039, 4.016, 11.85], [2.733, -0.124, 11.944], [2.711, 4.064, 11.947], [4.211, -2.056, 14.159], [5.698, 4.092, 11.929], [5.584, -0.166, 11.951], [8.506, 4.045, 11.838], [2.998, 4.666, 13.656], [2.995, -0.808, 13.642], [5.442, -0.821, 13.632], [4.227, -2.027, 15.799], [6.965, 0.898, 12.391], [5.439, -3.303, 13.647]], "held_atoms": [0, 1, 2, 3, 4, 5, 6, 7, 8, 9, 10, 11, 12, 13, 14, 15, 16, 17, 18, 19, 20, 21, 22, 23], "kicked_atoms": [67], "direction_of_the_kick": [0, 0, 1], "moves_of_over_0.2_Å_by_the_end_of_the_trial_at_8.173_eV": {"Al 59": [0.06, 0.08, 0.19], "Al 60": [0.0, 0.0, 0.47], "Al 61": [-0.05, 0.08, 0.19], "Al 62": [-0.04, -0.09, 0.21], "F 65": [0.02, 0.0, 0.25], "F 67": [-0.01, 0.0, 3.19], "F 69": [0.0, 0.02, 0.2]}}, "run_times": ["r²SCAN relaxation in VASP (70 atoms): 1,031 s on 32 vCPUs (AMD EPYC).", "single point in VASP (r²SCAN), 9 runs (69 to 70 atoms): 165 to 2,160 s each on 32 vCPUs (AMD EPYC, Intel Xeon).", "single points of a free atom or molecule in VASP, in several spin states (r²SCAN), 2 runs (1 atoms): 45 to 84 s each on 16 vCPUs (AMD EPYC).", "a leg of a r²SCAN trajectory in VASP, 4 runs (70 atoms): 1,969 to 4,991 s each on 32 vCPUs (AMD EPYC, Intel Xeon).", "single points in VASP (r²SCAN, r²SCAN+rVV10, PBEsol, RPBE), 2 runs (69 to 70 atoms): 169 to 1,179 s each on 32 vCPUs (AMD EPYC).", "single points of a free atom or molecule in VASP, in several spin states (r²SCAN, r²SCAN+rVV10, PBEsol, RPBE) (1 atoms): 59 s on 16 vCPUs (AMD EPYC).", "r²SCAN single point in VASP, with Bader's charges by critic2 (70 atoms): 167 s on 32 vCPUs (AMD EPYC)."]}